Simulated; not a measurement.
{"formula": "Li2Nb4O11", "space_group": "C2/c", "property": "spin–orbit splittings at the band edges", "method": {"name": "r²SCAN with spin–orbit coupling", "program": "dft", "known_error": "In our tests on 11 semiconductors with no atom heavier than tellurium, r²SCAN's split-off energies were typically 5% under the measured ones (in Carrier and Wei, arXiv:cond-mat/0403409), while its gaps are usually too narrow, and its spin splittings have had only one test against measurement (Sakano et al., arXiv:1205.3005)."}, "notes": ["The bands, and so the gap, were made self-consistent with spin–orbit coupling, with no atom moved.", "The crystal has an inversion, which with time reversal keeps every level twofold, so no band's spins are split.", "Coordinates of k are in the reciprocal axes of the conventional cell.", "The remaining notes are on the crystal's structure and ground state.", "In a wide-gap oxide of Ti, V, Nb, Ta, Mo or W, the gap in r²SCAN is typically 0 to 15% below the measured edge of absorption, by our tests."], "structure": {"cell": {"a": 10.968, "b": 6.156, "c": 12.712, "beta": 106.84}, "sites": [["Li", "8f", 0.1075, 0.2563, 0.5588], ["Nb", "4c", 0.25, 0.25, 0], ["Nb", "4e", 0, 0.617, 0.25], ["Nb", "8f", 0.1755, 0.0749, 0.2486], ["O", "4e", 0, 0.9913, 0.25], ["O", "8f", 0.077, 0.3374, 0.9079], ["O", "8f", 0.1152, 0.3656, 0.2474], ["O", "8f", 0.1576, 0.2532, 0.7206], ["O", "8f", 0.1693, 0.0731, 0.0935], ["O", "8f", 0.2465, 0.0093, 0.4058]], "relaxed_in": "r²SCAN", "starting_structure": "a calculated one from the Materials Project"}, "values": {"r²SCAN_gap_without_the_coupling_eV": 3.14, "r²SCAN_gap_with_the_coupling_eV": 3.12, "valence_top_at": "Γ", "conduction_bottom_at": "zone-boundary point k = (0.5, 0.5, −0.5)", "valence_spin_splitting_meV": 0, "valence_spin_splitting_coefficient_α_eV_Å": 0, "conduction_spin_splitting_meV": 0, "conduction_spin_splitting_coefficient_α_eV_Å": 0}, "ground_state": {"method": "r²SCAN", "program": "dft", "energy_above_hull_meV_per_atom": 47, "magnetic_order": "none"}, "notes_on_the_results": {"notes": ["Without the coupling, neither edge is a threefold level that lies clear of the other bands, so no split-off energy is given."]}, "run_times": {"this_property": ["r²SCAN+SOC single point with band energies (34 atoms, 30 k-points, with a search for the band edges over many further k-points): 42 s on 16 vCPUs (AMD EPYC)."]}}